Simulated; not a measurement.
{"formula": "YRhCu2", "space_group": "I4/mmm", "property": "relaxed structure and formation energy", "method": {"name": "r²SCAN", "program": "dft", "known_error": "On alloys and other crystals with few anions or none in our tests, it missed measured formation enthalpies by 0.05 eV per atom and volumes by 1.5% on average. Its competing phases and elements may have used any of our builds. Put on one zero, their energies agreed within 0.13 meV per atom in nine of ten, but about one magnetic run in fifty ended in another state."}, "notes": ["A learned potential took the relaxation's first steps, and DFT finished it. No distortion of lower symmetry was looked for, except any that an order of spins or orbitals brings, so the crystal may be unstable against one.", "The hull is built from a list of measured and predicted phases of these elements, in the same method. Most of those were relaxed by a learned potential and then loosely by DFT, which in a few left the potential's cell as it was.", "In our tests the cohesive energies of 22 transition metals missed by 0.4 eV per atom on average, and a compound carries its elements' errors in proportion.", "The states at the Fermi level are averaged over about 0.1 eV.", "The formation energy is relative to hcp Y (ferromagnetic in r²SCAN, unlike the real metal; the moments lower that metal by about 40 meV per Y atom), fcc Rh and fcc Cu.", "Our list of phases has no other structure of this formula, so none was compared."], "structure": {"cell": {"a": 3.857, "c": 8.388}, "sites": [["Y", "2a", 0, 0, 0], ["Rh", "2b", 0, 0, 0.5], ["Cu", "4d", 0, 0.5, 0.25]], "relaxed_in": "r²SCAN", "before_relaxation": {"source": "a calculated one from the Alexandria database", "space_group": "I4/mmm", "cell": {"a": 3.908, "c": 8.463}, "sites": [["Y", "2a", 0, 0, 0], ["Rh", "2b", 0, 0, 0.5], ["Cu", "4d", 0, 0.5, 0.25]]}}, "values": {"formation_energy_eV_per_atom": -0.344, "energy_above_hull_meV_per_atom": 112, "cohesive_energy_eV_per_atom": 4.68, "band_gap_eV": 0.0, "states_at_fermi_level_per_eV_per_atom": 0.25, "unenhanced_sommerfeld_coefficient_mJ_per_K2_per_mol_of_atoms": 0.58, "density_g_per_cm3": 8.49, "volume_Å3_per_atom": 15.6, "magnetic_order": "none", "dimensions_of_bonding": 3, "is_polar": false, "nearest_neighbours_Å": {"Cu–Cu": 2.73, "Y–Rh": 2.73}, "neighbours": {"Y": "4 Rh at 2.73 Å and 8 Cu at 2.85 Å [cuboctahedron]", "Rh": "4 Y at 2.73 Å and 8 Cu at 2.85 Å [cuboctahedron]", "Cu": "4 Cu at 2.73 Å, 4 Y at 2.85 Å and 4 Rh at 2.85 Å [cuboctahedron]"}, "shortest_distances_of_other_pairs_Å": {"Y–Y": 3.86, "Rh–Rh": 3.86}, "lowest_mixture_of_other_formulas": [{"formula": "YRhCu4", "space_group": "Cmmm", "share_of_atoms": 0.75, "formation_energy_eV_per_atom": -0.317, "structure_is_by_analogy": true}, {"formula": "YRh", "space_group": "Pm-3m", "share_of_atoms": 0.25, "formation_energy_eV_per_atom": -0.874, "structure_is_from": "the Materials Project"}], "energy_above_that_mixture_meV_per_atom": 112}, "notes_on_the_results": {"notes": ["No lower state came from starting with parallel spins."]}, "run_times": {"relaxation_and_ground_state": ["The learned potential PET-MAD, first guess at the structure, which DFT may not use (4 atoms): 17 s on 4 vCPUs (AMD EPYC).", "r²SCAN single point, 4 runs (4 atoms): from 5 s (600 k-points, light settings) to 7 s (600 k-points, spin-polarised, light settings) on 4 vCPUs (Intel Xeon), summing to 25 s.", "r²SCAN relaxation (4 atoms, 600 k-points, 6 steps): 14 s on 4 vCPUs (Intel Xeon).", "r²SCAN relaxation (4 atoms, 3,456 k-points, 5 steps): 11 s on 16 vCPUs (AMD EPYC).", "r²SCAN single point with band energies (4 atoms, 800 k-points, bands at 278 k-points): 13 s on 4 vCPUs (Intel Xeon).", "Together these used 7.5 vCPU-minutes."]}}